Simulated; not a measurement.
{"formula": "Ca2Au7Zn12", "space_group": "P-6", "property": "relaxed structure and formation energy", "method": {"name": "r²SCAN", "program": "our DFT code", "known_error": "On alloys and other crystals with few anions or none in our tests, it missed measured formation enthalpies by 0.05 eV per atom and volumes by 1.5% on average. Its competing phases and elements may have used any of our builds. Put on one zero, their energies agreed within 0.13 meV per atom in nine of ten, but about one magnetic run in fifty ended in another state."}, "notes": ["A learned potential took the relaxation's first steps, and DFT finished it. No distortion of lower symmetry was looked for, except any that an order of spins or orbitals brings, so the crystal may be unstable against one.", "The values with spin–orbit coupling rest on a further run, with no atom moved. All the others leave it out. In our tests on six compounds, our DFT code and VASP differed by 0.01 eV per atom on average in the coupling's effect on the formation energy.", "The hull is built from a list of measured and predicted phases of these elements, in the same method. Most of those were relaxed by a learned potential and then loosely by DFT, which in a few left the potential's cell as it was.", "In our tests the cohesive energies of 22 transition metals missed by 0.4 eV per atom on average, and a compound carries its elements' errors in proportion.", "The states at the Fermi level are averaged over about 0.1 eV.", "A label such as Ca1 counts that element's sites, in the structure's order.", "The formation energy is relative to fcc Ca, fcc Au and hcp Zn."], "caution": "Some of these results are doubtful; see the notes after them.", "structure": {"cell": {"a": 10.101, "c": 4.156}, "sites": [["Ca", "1a", 0, 0, 0], ["Ca", "1d", "1/3", "2/3", 0.5], ["Au", "1e", "2/3", "1/3", 0], ["Au", "3j", 0.0343, 0.4784, 0], ["Au", "3k", 0.2387, 0.231, 0.5], ["Zn", "3j", 0.1563, 0.7731, 0], ["Zn", "3j", 0.3722, 0.1916, 0], ["Zn", "3k", 0.0154, 0.2907, 0.5], ["Zn", "3k", 0.5474, 0.407, 0.5]], "relaxed_in": "r²SCAN", "before_relaxation": {"source": "a guess, made by putting other elements into another crystal's structure, and relaxing or resizing it with learned potentials", "space_group": "P-6", "cell": {"a": 10.04, "c": 4.23}, "sites": [["Ca", "1a", 0, 0, 0], ["Ca", "1d", "1/3", "2/3", 0.5], ["Au", "1e", "2/3", "1/3", 0], ["Au", "3j", 0.0329, 0.4777, 0], ["Au", "3k", 0.237, 0.2315, 0.5], ["Zn", "3j", 0.1545, 0.7742, 0], ["Zn", "3j", 0.3699, 0.1937, 0], ["Zn", "3k", 0.014, 0.2925, 0.5], ["Zn", "3k", 0.546, 0.4072, 0.5]]}}, "values": {"formation_energy_eV_per_atom": -0.37, "energy_above_hull_meV_per_atom": 0, "cohesive_energy_eV_per_atom": 2.55, "band_gap_eV": 0.0, "states_at_fermi_level_per_eV_per_atom": 0.34, "unenhanced_sommerfeld_coefficient_mJ_per_K2_per_mol_of_atoms": 0.81, "density_g_per_cm3": 10.14, "volume_Å3_per_atom": 17.49, "magnetic_order": "none", "formation_energy_with_spin_orbit_eV_per_atom": -0.385, "band_gap_with_spin_orbit_eV": 0.0, "states_at_fermi_level_with_spin_orbit_per_eV_per_atom": 0.34, "dimensions_of_bonding": 3, "is_polar": false, "nearest_neighbours_Å": {"Au–Zn": 2.56, "Ca–Au": 3.15, "Ca–Zn": 3.25}, "neighbours": {"Ca1": "6 Au at 3.15 Å and 12 Zn (3 at 3.26, 3 at 3.37 and 6 at 3.54 Å)", "Ca2": "9 Zn (6 at 3.25 and 3 at 3.54 Å) and 6 Au at 3.36 Å", "Au1": "9 Zn (3 at 2.58 and 6 at 2.69 Å)", "Au2": "8 Zn (7 at 2.56 to 2.75 and 1 at 3.20 Å), 1 Au at 3.24 Å and 2 Ca at 3.36 Å", "Au3": "7 Zn at 2.61 to 2.71 Å and 2 Ca at 3.15 Å", "Zn1": "4 Au (1 at 2.56, 1 at 2.59 and 2 at 2.62 Å), 3 Zn (2 at 2.79 and 1 at 2.96 Å) and 3 Ca (2 at 3.25 and 1 at 3.37 Å)", "Zn2": "5 Au (4 at 2.58 to 2.72 and 1 at 3.20 Å), 7 Zn at 2.76 to 3.27 Å and 1 Ca at 3.26 Å", "Zn3": "4 Au (1 at 2.61, 1 at 2.69 and 2 at 2.75 Å), 5 Zn (2 at 2.76, 1 at 2.78 and 2 at 2.79 Å) and 3 Ca at 3.54 Å", "Zn4": "5 Au (2 at 2.65, 2 at 2.69 and 1 at 2.71 Å) and 5 Zn (1 at 2.78, 2 at 2.89 and 2 at 2.95 Å)"}, "lowest_mixture_of_other_formulas": [{"formula": "CaAu4Zn9", "space_group": "I4/mcm", "share_of_atoms": 0.417, "formation_energy_eV_per_atom": -0.314, "structure_is_by_analogy": true}, {"formula": "CaAu2Zn4", "space_group": "P4_2/mnm", "share_of_atoms": 0.312, "formation_energy_eV_per_atom": -0.439, "structure_is_from": "Alexandria"}, {"formula": "CaAu6Zn6", "space_group": "Immm", "share_of_atoms": 0.271, "formation_energy_eV_per_atom": -0.368, "structure_is_from": "OQMD"}], "energy_above_that_mixture_meV_per_atom": -3}, "notes_on_the_results": {"notes": ["Learned potentials relaxed some other structures of this formula and put them higher, and DFT didn't calculate them, so one may still be lower. The nearest is in space group P-3, and is estimated to lie about 30 meV per atom higher.", "The relaxed crystal is itself among the listed phases, one built by analogy with a form of Ca₂Au₇Cd₁₂.", "No lower state came from starting with parallel spins."]}, "run_times": {"relaxation_and_ground_state": ["The learned potential PET-MAD, first guess at the structure, which DFT may not use (21 atoms): 11 s on 4 vCPUs (AMD EPYC).", "Our DFT code, r²SCAN single point, 2 runs (21 atoms): 42 s (144 k-points, light settings) and 81 s (54 k-points, spin-polarised) on 4 vCPUs (Intel Xeon).", "Our DFT code, r²SCAN single point, 3 runs (21 atoms): from 21 s to 24 s (both of those: 144 k-points, spin-polarised, light settings) on 16 vCPUs (Intel Xeon), summing to 67 s.", "Our DFT code, r²SCAN relaxation, 2 runs (21 atoms, 5 steps): 33 s (300 k-points) and 74 s (144 k-points) on 16 vCPUs.", "Our DFT code, r²SCAN single point with band energies (21 atoms, 160 k-points, bands at 109 k-points): 34 s on 16 vCPUs (AMD EPYC).", "Our DFT code, r²SCAN single point with density of states (21 atoms, 63 k-points, 504-point k-mesh for the density of states): 19 s on 16 vCPUs (AMD EPYC).", "Our DFT code, r²SCAN+SOC single point with density of states (21 atoms, 63 k-points, 504-point k-mesh for the density of states): 71 s on 16 vCPUs (AMD EPYC).", "Together these used 88 vCPU-minutes."]}}